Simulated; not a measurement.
{"formula": "ScCoP", "space_group": "Pnma", "property": "magnetic ordering temperature, exchange couplings and magnons", "method": {"name": "r²SCAN linear response, with a classical Monte Carlo", "program": "The DFT code and UppASD 6.0.2"}, "notes": ["The spins are turned slightly, with all the electrons free to relax, and the energy is mapped on E = −Σ J e·e over pairs of unit vectors, so a positive J favours parallel spins.", "The Curie–Weiss temperature is much rougher than an ordering temperature, and can have the wrong sign where couplings compete.", "A coupling's neighbours are the number of such pairs that an atom of its first site has, on average.", "The remaining notes are on the crystal's structure and ground state.", "r²SCAN can give a metal moments that are too large, or that the real one lacks, and can choose the wrong order."], "caution": "Some of these results are doubtful; see the notes after them.", "values": {"curie_temperature_K": 342, "mean_field_temperature_K": 524, "curie_weiss_temperature_K": 524, "model_keeps_the_order": true, "magnon_bandwidth_meV": 525, "spin_wave_stiffness_meV_Å2": 429, "exchange_stiffness_pJ_per_m": 3.7, "mean_spins_with_what_they_induce_μB": {"Co": 0.89}, "chief_couplings": [{"pair": "Co–Co", "distance_Å": 2.8, "neighbours": 2, "J_meV": 38.1}, {"pair": "Co–Co", "distance_Å": 3.78, "neighbours": 2, "J_meV": -0.27}, {"pair": "Co–Co", "distance_Å": 4.07, "neighbours": 2, "J_meV": 15.3}, {"pair": "Co–Co", "distance_Å": 4.14, "neighbours": 4, "J_meV": 6.1}, {"pair": "Co–Co", "distance_Å": 4.85, "neighbours": 2, "J_meV": 5.1}, {"pair": "Co–Co", "distance_Å": 5.33, "neighbours": 2, "J_meV": 4.1}, {"pair": "Co–Co", "distance_Å": 5.56, "neighbours": 4, "J_meV": -1.9}]}, "structure": {"cell": {"a": 6.261, "b": 3.785, "c": 6.927}, "sites": [["Sc", "4c", 0.0107, 0.25, 0.1886], ["Co", "4c", 0.15, 0.25, 0.5618], ["P", "4c", 0.2817, 0.25, 0.8862]], "relaxed_in": "r²SCAN", "starting_structure": "a calculated one from the Materials Project"}, "ground_state": {"method": "r²SCAN", "program": "dft", "energy_above_hull_meV_per_atom": 0, "magnetic_order": "ferromagnetic"}, "notes_on_the_results": {"notes": ["In this calculation it is a metal.", "All of one atom's couplings add up to: Co +135 meV. The model fades them out between 12 and 24 Å, and each sum is of the faded ones, though the chief couplings are given whole.", "In the model this order is stable against every small turn, so no spiral, canting or other order lies lower.", "Moments this small change their size as they turn, which the model leaves out, so the temperatures may be wrong by a factor of two or more.", "The magnons are from linear spin-wave theory without anisotropy. Their stiffness is the geometric mean of three principal values that run from 250 to 700 meV Å². The higher magnons would be broadened by the electrons' spin flips. The model holds these small moments at a fixed size, so its magnons may be far off.", "The response is on a k-mesh of 512 points, with a smearing of 0.1 eV.", "A metal's distant couplings converge slowly. In our test on 142 metals of up to 16 atoms, by the force theorem, a k-mesh 1.5 times as fine, with the couplings faded out by 36 Å, changed the mean-field temperature by a median 1%. It changed those stiffnesses and magnon speeds that we would give as values by a median 3%, and one in ten by over 14%, and it reversed the order's stability against small turns in 9 of the metals.", "The remaining notes are on the crystal's structure and ground state.", "Learned potentials relaxed some other structures of this formula and put them higher, and DFT didn't calculate them, so one may still be lower."]}, "run_times": {"this_property": ["r²SCAN single point (12 atoms, 90 k-points, spin-polarised, light settings): 22 s on 4 vCPUs (AMD EPYC).", "r²SCAN single point with exchange couplings (12 atoms, 512 k-points, spin-polarised): 12 min on 8 vCPUs (Intel Xeon).", "UppASD, classical Heisenberg Monte Carlo temperature scan with the model's ground state and spin waves (4 spins and 2,784 couplings per cell, supercells of some thousands of spins): 3.8 min on 4 vCPUs (AMD EPYC).", "Together these used 1.9 vCPU-hours."]}}